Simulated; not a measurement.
{"formula": "La3AsS6", "space_group": "Cmc2_1", "property": "infrared spectrum", "method": {"name": "r²SCAN+rVV10, from the harmonic vibrations at Γ and the Born charges, with the response to a field in r²SCAN", "program": "dft", "known_error": "In our tests of r²SCAN on 200 measured infrared and Raman lines of 41 crystals, half of the frequencies were within 1.6% and nine in ten within 7%, soft ones worst, but no intensity was compared with a measurement."}, "notes": ["By symmetry, the optical modes are 13A2, seen in Raman spectra alone; and 16A1 + 12B1 + 16B2, seen in both Raman and infrared spectra.", "Only a few kinds of bond are examined in naming a mode's motion, so it may also stretch others.", "The lines are at their harmonic, transverse frequencies. Stability away from Γ wasn't calculated. Intensities are areas, averaged over directions and for a mole of the formula as it's written. A relative one has the largest as 100, and is null where symmetry forbids the line. Brackets give the direction of the field that is absorbed. Only the main shares of the kinetic energy are given.", "The remaining notes are on the crystal's structure and ground state.", "The gap in r²SCAN+rVV10 is typically 20 to 30% too narrow, by our tests."], "caution": "Some of these results are doubtful; see the notes after them.", "structure": {"cell": {"a": 11.015, "b": 13.647, "c": 7.196}, "sites": [["La", "4a", 0, 0.103, 0], ["La", "8b", 0.1879, 0.3976, 0.0655], ["As", "4a", 0, 0.3217, 0.6349], ["S", "4a", 0, 0.2792, 0.2089], ["S", "4a", 0, 0.4722, 0.7977], ["S", "8b", 0.1586, 0.2445, 0.7728], ["S", "8b", 0.1621, 0.0202, 0.2825]], "relaxed_in": "r²SCAN+rVV10", "starting_structure": "a calculated one from the Alexandria database"}, "values": {"infrared_active_lines": 44, "strongest_line_cm-1": 192, "its_intensity_km_per_mol": 584, "total_intensity_km_per_mol": 4691, "highest_polar_longitudinal_frequency_cm-1": 366, "lines": [{"frequency_cm-1": 28, "symmetry": "A2", "relative_intensity": null, "raman_active": true, "kinetic_energy": "As 47%, S 39%"}, {"frequency_cm-1": 58, "symmetry": "A1 (∥ c)", "relative_intensity": 0, "raman_active": true, "kinetic_energy": "As 46%, S 34%, La 20%"}, {"frequency_cm-1": 58, "symmetry": "B1 (∥ a)", "relative_intensity": 0, "raman_active": true, "kinetic_energy": "La 50%, As 26%, S 24%"}, {"frequency_cm-1": 63, "symmetry": "A2", "relative_intensity": null, "raman_active": true, "kinetic_energy": "La 77%, S 22%"}, {"frequency_cm-1": 64, "symmetry": "B1 (∥ a)", "relative_intensity": 0, "raman_active": true, "kinetic_energy": "La 77%"}, {"frequency_cm-1": 75, "symmetry": "A1 (∥ c)", "relative_intensity": 0, "raman_active": true, "kinetic_energy": "La 77%, S 18%"}, {"frequency_cm-1": 78, "symmetry": "B2 (∥ b)", "relative_intensity": 2, "raman_active": true, "kinetic_energy": "La 75%, S 17%"}, {"frequency_cm-1": 80, "symmetry": "A1 (∥ c)", "relative_intensity": 0, "raman_active": true, "kinetic_energy": "La 85%"}, {"frequency_cm-1": 83, "symmetry": "A2", "relative_intensity": null, "raman_active": true, "kinetic_energy": "La 87%"}, {"frequency_cm-1": 87, "symmetry": "B2 (∥ b)", "relative_intensity": 0, "raman_active": true, "kinetic_energy": "La 72%"}, {"frequency_cm-1": 91, "symmetry": "B2 (∥ b)", "relative_intensity": 0, "raman_active": true, "kinetic_energy": "La 46%, As 31%, S 23%"}, {"frequency_cm-1": 93, "symmetry": "B1 (∥ a)", "relative_intensity": 7, "raman_active": true, "kinetic_energy": "La 60%, S 23%, As 17%"}, {"frequency_cm-1": 98, "symmetry": "A2", "relative_intensity": null, "raman_active": true, "kinetic_energy": "La 90%"}, {"frequency_cm-1": 103, "symmetry": "A1 (∥ c)", "relative_intensity": 0, "raman_active": true, "kinetic_energy": "La 44%, As 33%, S 24%"}, {"frequency_cm-1": 104, "symmetry": "A2", "relative_intensity": null, "raman_active": true, "kinetic_energy": "La 80%"}, {"frequency_cm-1": 107, "symmetry": "B2 (∥ b)", "relative_intensity": 4, "raman_active": true, "kinetic_energy": "La 41%, As 32%, S 27%"}, {"frequency_cm-1": 117, "symmetry": "A1 (∥ c)", "relative_intensity": 7, "raman_active": true, "kinetic_energy": "La 61%, S 21%, As 18%"}, {"frequency_cm-1": 124, "symmetry": "B2 (∥ b)", "relative_intensity": 4, "raman_active": true, "kinetic_energy": "La 62%, S 19%, As 19%"}, {"frequency_cm-1": 137, "symmetry": "B1 (∥ a)", "relative_intensity": 0, "raman_active": true, "kinetic_energy": "La 78%, S 22%"}, {"frequency_cm-1": 141, "symmetry": "A1 (∥ c)", "relative_intensity": 16, "raman_active": true, "kinetic_energy": "La 60%, S 36%"}, {"frequency_cm-1": 148, "symmetry": "B1 (∥ a)", "relative_intensity": 18, "raman_active": true, "kinetic_energy": "S 92%", "motion": "turns AsS₃ groups"}, {"frequency_cm-1": 150, "symmetry": "A2", "relative_intensity": null, "raman_active": true, "kinetic_energy": "S 88%", "motion": "turns AsS₃ groups"}, {"frequency_cm-1": 164, "symmetry": "B2 (∥ b)", "relative_intensity": 0, "raman_active": true, "kinetic_energy": "La 65%, As 20%"}, {"frequency_cm-1": 168, "symmetry": "A1 (∥ c)", "relative_intensity": 2, "raman_active": true, "kinetic_energy": "S 86%", "motion": "stretches La–S"}, {"frequency_cm-1": 173, "symmetry": "B2 (∥ b)", "relative_intensity": 23, "raman_active": true, "kinetic_energy": "S 78%, La 18%", "motion": "stretches La–S"}, {"frequency_cm-1": 177, "symmetry": "B1 (∥ a)", "relative_intensity": 3, "raman_active": true, "kinetic_energy": "S 88%", "motion": "stretches La–S"}, {"frequency_cm-1": 181, "symmetry": "A2", "relative_intensity": null, "raman_active": true, "kinetic_energy": "S 90%", "motion": "stretches La–S"}, {"frequency_cm-1": 182, "symmetry": "A1 (∥ c)", "relative_intensity": 11, "raman_active": true, "kinetic_energy": "S 90%", "motion": "stretches La–S"}, {"frequency_cm-1": 191, "symmetry": "B2 (∥ b)", "relative_intensity": 66, "raman_active": true, "kinetic_energy": "S 75%, La 22%", "motion": "stretches La–S"}, {"frequency_cm-1": 192, "symmetry": "B1 (∥ a)", "relative_intensity": 100, "raman_active": true, "kinetic_energy": "S 81%, La 18%", "motion": "stretches La–S"}, {"frequency_cm-1": 195, "symmetry": "A1 (∥ c)", "relative_intensity": 0, "raman_active": true, "kinetic_energy": "S 81%, La 16%", "motion": "stretches La–S"}, {"frequency_cm-1": 197, "symmetry": "A1 (∥ c)", "relative_intensity": 88, "raman_active": true, "kinetic_energy": "S 68%, La 30%", "motion": "stretches La–S"}, {"frequency_cm-1": 199, "symmetry": "A2", "relative_intensity": null, "raman_active": true, "kinetic_energy": "S 89%", "motion": "stretches La–S"}, {"frequency_cm-1": 201, "symmetry": "A2", "relative_intensity": null, "raman_active": true, "kinetic_energy": "S 82%, La 16%", "motion": "stretches La–S"}, {"frequency_cm-1": 202, "symmetry": "B1 (∥ a)", "relative_intensity": 4, "raman_active": true, "kinetic_energy": "S 94%", "motion": "stretches La–S"}, {"frequency_cm-1": 205, "symmetry": "B2 (∥ b)", "relative_intensity": 47, "raman_active": true, "kinetic_energy": "S 86%", "motion": "stretches La–S"}, {"frequency_cm-1": 216, "symmetry": "B1 (∥ a)", "relative_intensity": 52, "raman_active": true, "kinetic_energy": "S 84%, La 16%", "motion": "stretches La–S"}, {"frequency_cm-1": 217, "symmetry": "A2", "relative_intensity": null, "raman_active": true, "kinetic_energy": "S 98%", "motion": "stretches La–S"}, {"frequency_cm-1": 218, "symmetry": "B2 (∥ b)", "relative_intensity": 50, "raman_active": true, "kinetic_energy": "S 89%", "motion": "stretches La–S"}, {"frequency_cm-1": 222, "symmetry": "B1 (∥ a)", "relative_intensity": 38, "raman_active": true, "kinetic_energy": "S 88%", "motion": "stretches La–S"}, {"frequency_cm-1": 224, "symmetry": "A1 (∥ c)", "relative_intensity": 75, "raman_active": true, "kinetic_energy": "S 88%", "motion": "stretches La–S"}, {"frequency_cm-1": 229, "symmetry": "A1 (∥ c)", "relative_intensity": 0, "raman_active": true, "kinetic_energy": "S 84%", "motion": "stretches La–S"}, {"frequency_cm-1": 236, "symmetry": "B2 (∥ b)", "relative_intensity": 0, "raman_active": true, "kinetic_energy": "S 92%", "motion": "stretches La–S"}, {"frequency_cm-1": 238, "symmetry": "A2", "relative_intensity": null, "raman_active": true, "kinetic_energy": "S 90%", "motion": "bends AsS₃ groups"}, {"frequency_cm-1": 244, "symmetry": "B2 (∥ b)", "relative_intensity": 8, "raman_active": true, "kinetic_energy": "S 91%", "motion": "stretches La–S"}, {"frequency_cm-1": 257, "symmetry": "A1 (∥ c)", "relative_intensity": 39, "raman_active": true, "kinetic_energy": "S 84%", "motion": "bends AsS₃ groups"}, {"frequency_cm-1": 264, "symmetry": "B2 (∥ b)", "relative_intensity": 1, "raman_active": true, "kinetic_energy": "S 94%", "motion": "stretches La–S"}, {"frequency_cm-1": 270, "symmetry": "A1 (∥ c)", "relative_intensity": 1, "raman_active": true, "kinetic_energy": "S 79%"}, {"frequency_cm-1": 271, "symmetry": "A2", "relative_intensity": null, "raman_active": true, "kinetic_energy": "S 97%", "motion": "stretches La–S"}, {"frequency_cm-1": 274, "symmetry": "B1 (∥ a)", "relative_intensity": 3, "raman_active": true, "kinetic_energy": "S 88%", "motion": "stretches La–S"}, {"frequency_cm-1": 282, "symmetry": "B2 (∥ b)", "relative_intensity": 33, "raman_active": true, "kinetic_energy": "S 77%, As 19%", "motion": "stretches As–S antisymmetrically"}, {"frequency_cm-1": 294, "symmetry": "B2 (∥ b)", "relative_intensity": 1, "raman_active": true, "kinetic_energy": "S 94%", "motion": "stretches La–S"}, {"frequency_cm-1": 297, "symmetry": "A1 (∥ c)", "relative_intensity": 13, "raman_active": true, "kinetic_energy": "S 86%"}, {"frequency_cm-1": 322, "symmetry": "B1 (∥ a)", "relative_intensity": 55, "raman_active": true, "kinetic_energy": "S 73%, As 26%", "motion": "stretches As–S antisymmetrically"}, {"frequency_cm-1": 336, "symmetry": "A2", "relative_intensity": null, "raman_active": true, "kinetic_energy": "S 72%, As 27%", "motion": "stretches As–S antisymmetrically"}, {"frequency_cm-1": 356, "symmetry": "B2 (∥ b)", "relative_intensity": 19, "raman_active": true, "kinetic_energy": "S 83%, As 17%", "motion": "stretches As–S"}, {"frequency_cm-1": 356, "symmetry": "A1 (∥ c)", "relative_intensity": 6, "raman_active": true, "kinetic_energy": "S 81%, As 19%", "motion": "stretches As–S"}]}, "ground_state": {"method": "r²SCAN+rVV10", "program": "dft", "energy_above_hull_meV_per_atom": 69, "magnetic_order": "none"}, "notes_on_the_results": {"notes": ["The second strongest line, at 197 cm⁻¹, is 88% as strong as the strongest, so a small error could make them change places.", "The Born charges, as means over directions and each element's atoms, are 4.04 for La, 2.43 for As and −2.43 for S. A line's dipole needn't follow from the mean Born charges, since their principal values run from 3.33 to 4.91 for La and from −3.24 to −1.37 for S."]}, "run_times": {"this_property": ["r²SCAN+rVV10 finite-difference Γ-point phonons with their ground state (20 atoms, 36 k-points): 14 s on one H100 GPU.", "r²SCAN DFPT permittivity and Born charges with their ground state (20 atoms, 36 k-points, further k-points of its own for the field's response): 2.6 min on 4 vCPUs (Intel Xeon Platinum 8488C).", "Together these used 11 vCPU-minutes and 14 s of an H100."]}}